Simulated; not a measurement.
{"film": "amorphous InGaZnO₄ (cooled at 3 K/ps)", "defect": "one added H", "method": "Plane-wave PAW DFT in VASP 6.6.1, with the potentials In_d, Ga_d_GW, Zn, O and H, at 450 eV, in a periodic amorphous cell of about 72 metal atoms, made self-consistent at the one k-point (¼, ¼, ¼). Each run begins with a rough one in PBEsol, which in a charged cell gives a BRMIX warning, as it starts from neutral atoms. Every run is a single point at a structure that r²SCAN relaxed in our DFT code, in a cell that a learned potential had quenched. A defect's structure is a minimum from a search about one site. It needn't be the lowest there, nor its charge the stable one. The cell has one defect for about 100 O, and a uniform background cancels any charge. Its O are matched to the perfect film's by the least movement, which also names any vacant site, and a distance from the defect is from the nearest of that site and its H. r²SCAN and LAK are meta-GGAs, and HSE06 is a screened hybrid. A shift is a core electron's binding energy, as XPS sees it, less its element's mean in the perfect cell. An initial-state shift has no hole, and is that of the depth of r²SCAN's 1s level, for the metals too. A shift with the hole comes from the cost in total energy of taking an electron from one atom's O 1s, In 3d, Ga 2p or Zn 2p shell and out of the cell, while the valence electrons relax, without spin, and the atoms and the other core electrons are held. That cost less the 1s level's depth is set against its mean over eight O, or two atoms of that metal, drawn at random from the perfect cell, and the difference is added to the initial-state shift. A defect's cell is aligned with the perfect one on the levels of the half of the atoms that lie furthest from the defect. The atoms described are any hydroxyl's O, the nearest metal to any H on metal and, where electrons are trapped, the nearby metal or pair of metals whose spheres gain most s electrons in r²SCAN. Beside an H, those must also match the metals that hold the electrons in our DFT code. If that leaves no O or no metal, the most changed one is added, which is that within 4 Å whose 1s level the defect moves most, up or down. In, Ga and Zn count as bonded to O within 2.65, 2.35 and 2.5 Å, and to H within 2.45, 2.2 and 2.25, and H to O within 1.3.", "film's_making": "The film is modelled by 8 cubic, periodic and stoichiometric cells of 168 atoms, with no surface and no hydrogen of their own. A learned potential cooled each from a melt, at 3 K/ps from 1,900 to 700 K, at no pressure. r²SCAN relaxed the cells to zero pressure, though a cube keeps a shear stress of about 1 GPa, and aged them: it put a vacancy (neutral, and +2) or a proton at each O, or a hydride beside each metal atom, relaxed, undid that and relaxed again, and kept any form that was over 0.04 eV lower with no O–O or metal–metal bond. A wider search can still find lower ones. A sputtered or ALD film isn't made so, and its structure may differ.", "known_errors": "An initial-state shift can have the wrong sign beside a defect: in our first 450 or so defects, r²SCAN's hole added 0.4 to 1.0 eV at a hydroxyl, and took 0.3 to 1.0 eV from a metal with trapped electrons, 0.2 ± 0.1 from a hydride's metal and 0.1 ± 0.2 from an O beside a vacancy. Beside a charged defect that was alone, with no free carriers, the shifts would be roughly 0.2 eV higher for each positive charge and lower for each negative one, which can be 100% of them, and that isn't added. The few drawn atoms leave the zero of the shifts with a hole unsure by about 0.04 eV, or 8% of a shift of 0.5 eV. In five defects' cells, a cutoff of 600 eV or four k-points moved r²SCAN's shifts by at most 0.01 eV, or 2% of their mean size. Between gases, such shifts were within about 5% of those of PySCF with all electrons, though each metal had only two or three gases. No larger cell was tried, and no second code has repeated a film.", "lab_check": "Against hydroxyls' measured O 1s shifts in eight crystalline hydroxides and oxyhydroxides, r²SCAN's were 14% (0.16 eV) off on average, mostly too small, which passes our bar of 25%. LAK's and HSE06's were 12% off. In amorphous InGaZnO₄, ZnGa₂O₄ and ZnAl₂O₄, seven separations of O 1s from a metal's line, less the same in that metal's own oxide, were 92% (0.23 eV) off in r²SCAN, which misses that bar, though the sources themselves scatter by 0.1 to 0.3 eV. The shifts of metal–metal bonds in GaSe and InSe had the right sign and were 33% too small, but are too few for a test. No shift at a vacancy or a hydride was checked.", "series": "XPS shifts: added H atoms in amorphous InGaZnO₄ (cooled at 3 K/ps)", "cell": {"name": "cell 2, site 90", "atoms_with_no_defect": "In24 Ga24 Zn24 O96", "side_Å": 12.95, "film's_density_g/cm³": 5.88}, "charge": "+1", "hydrogen_is": "a hydroxyl", "atoms_within_4_Å_of_the_defect_or_described_below,_by_their_numbers_in_this_cell,_xyz_in_Å": "H 168: 0.00 0.00 0.00; O 165: -0.49 -0.84 -0.07; O 136: 1.91 0.54 0.42; Zn 69: -0.69 -1.05 -2.04; Zn 51: -1.50 -1.37 1.53; In 7: 1.47 -0.48 2.17; O 118: -0.54 1.13 -2.37; Ga 34: 2.44 -0.44 -1.02; O 79: 0.27 2.67 0.25; Zn 53: -1.21 2.31 -0.98; O 91: 1.38 -1.37 -2.30; O 77: 0.60 1.34 2.94; O 119: 0.04 -1.78 2.84; Ga 37: -0.25 2.81 1.98; O 117: -2.39 -0.09 2.66; Ga 35: -3.07 1.40 1.55; Zn 61: 1.21 1.77 -3.09; O 137: -3.76 0.00 0.34; Zn 71: 3.09 2.07 1.01; O 90: -2.83 2.64 0.09; O 115: 2.98 0.81 -2.36; O 160: -2.27 -3.02 0.92; O 131: 3.59 -1.66 -0.33; O 153: -0.58 -3.36 -2.04", "about_this_form": ["A wider search in r²SCAN has since found a lower form at this site and charge.", "The film doesn't go back once this defect is undone, so its changes include a lasting rearrangement."], "atoms": [{"line": "O 1s of atom 165", "is": "a hydroxyl's O", "neighbours_(and_how_many_O_each_metal_has)": "Zn at 1.97 Å (4 O), Zn at 1.99 Å (5 O); H at 0.972 Å", "from_the_defect_Å": 0.97, "in_the_perfect_film": "Zn at 1.92 Å (4 O), Zn at 1.95 Å (5 O), In at 2.33 Å (5 O)", "moved_from_there_Å": 0.71, "initial-state_shift_in_r²SCAN_eV": 0.57, "of_which_the_change_from_the_perfect_film_eV": 0.83, "shift_with_the_hole_eV": {"r²SCAN": 1.32, "LAK": 1.48, "HSE06": 1.31}}, {"line": "Ga 2p of atom 35", "is": "the most changed metal within 4 Å", "neighbours": "O at 1.81, 1.93, 1.97, 1.98 and 2.00 Å; nearest metal Zn at 3.09 Å", "from_the_defect_Å": 3.71, "in_the_perfect_film": "O at 1.80, 1.88, 1.93, 1.97 and 2.15 Å; nearest metal Zn at 2.89 Å", "moved_from_there_Å": 0.1, "initial-state_shift_in_r²SCAN_eV": -0.52, "of_which_the_change_from_the_perfect_film_eV": -0.27, "shift_with_the_hole_eV": {"r²SCAN": -0.57, "LAK": -0.55, "HSE06": -0.58}}], "other_atoms_within_4_Å": {"columns": "the atom (and its neighbours), its distance from the defect in Å, its initial-state shift in r²SCAN, and the change in that from the perfect film, in eV", "rows": ["O 136 (InGaZn) 2.03 0.10 0.04", "Zn 69 (5 O) 2.39 0.08 0.10", "Zn 51 (4 O) 2.54 -0.13 -0.03", "In 7 (4 O) 2.66 0.47 0.03", "O 118 (GaZn3) 2.68 0.23 -0.13", "Ga 34 (4 O) 2.68 0.28 -0.01", "O 79 (Ga2Zn) 2.70 0.07 0.03", "Zn 53 (4 O) 2.79 -0.11 0.00", "O 91 (Ga2Zn2) 3.01 0.88 0.06", "O 77 (In3Ga) 3.29 0.03 -0.04", "O 119 (In2GaZn, was In2Ga) 3.35 0.15 0.29", "Ga 37 (4 O) 3.45 -0.11 -0.05", "O 117 (InGaZn2) 3.57 0.05 -0.06", "Zn 61 (4 O) 3.76 0.71 -0.02", "O 137 (InGaZn, was InGaZn2) 3.78 -0.69 -0.61", "Zn 71 (4 O) 3.85 -0.01 -0.02", "O 90 (Ga2Zn) 3.87 -0.07 -0.10", "O 115 (InGaZn2) 3.88 0.80 0.00", "O 160 (InGaZn) 3.89 0.15 0.51", "O 131 (In2Ga) 3.97 -0.26 -0.08", "O 153 (In2GaZn) 3.98 0.63 0.41"]}, "initial-state_shifts_in_r²SCAN_of_the_cell's_95_O_other_than_a_hydroxyl's": {"mean_change_from_the_perfect_film_of_the_13_within_4_Å_eV": 0.02, "greatest_eV": {"here": 0.99, "at_the_same_sites_in_the_perfect_film": 0.99}, "number_over_+0.8_eV": {"here": 4, "at_the_same_sites_in_the_perfect_film": 5}}, "rough_addition_to_the_shifts_beside_the_defect_if_it_were_alone,_with_no_background_or_free_carriers,_as_a_point_charge_in_the_film's_calculated_static_permittivity_eV": 0.2, "mean_seconds_for_one_hole_on_16_vCPUs,_with_the_last_two_starting_from_r²SCAN's_orbitals": {"the start in PBEsol": 252, "r²SCAN": 390, "LAK": 452, "HSE06": 2484}, "run_times": ["r²SCAN ground state, with core levels and field gradients, in VASP, 2 runs (168 to 169 atoms): 444 to 777 s each on 16 vCPUs (AMD EPYC, Intel Xeon).", "single points with a core hole in r²SCAN, then LAK, then HSE06, in VASP, 2 runs (169 atoms): 3,212 to 3,947 s each on 16 vCPUs (AMD EPYC, Intel Xeon).", "LAK ground state, with core levels and field gradients, in VASP (169 atoms): 808 s on 16 vCPUs (AMD EPYC).", "HSE06 ground state, with core levels and field gradients, in VASP (169 atoms): 2,710 s on 16 vCPUs (Intel Xeon)."]}